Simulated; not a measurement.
{"material": "amorphous SiO₂/largely crystalline HfO₂ with an oxide layer of Mo, at 3.6×10¹⁴ cations/cm²", "family": "thinner and thicker dipole layers between amorphous silica and largely crystalline hafnia", "design": {"dopant": "Mo", "codopant": null, "share": 50, "cations": 4}, "added_cations_1e14_per_cm2": {"Mo": 3.63}, "method": "Learned potentials made this structure. NEP89 quenched the two films, and PET-MAD relaxed them, and then, with every mass set to 25 u, melted the middle of the stack at 5000 K, held it at 3200 K for 4.5 ps, cooled it to 1400 K in 9 ps and then to 100 K, and relaxed it. r²SCAN at 500 eV (PAW, Γ point, dipole correction) then relaxed it for up to 12 steps, towards 0.12 eV/Å. Atoms tagged 0 stayed where the potentials put them, and those tagged 2 moved as one body. The undoped stacks' and crystalline oxides' values were calculated beforehand in the DFT code, with the same PAW files. A threshold shift is the vacuum step of a blank, which is the same stack with a layer of HfO₂, less this stack's. The blank's layer has as many cations as this one. What HSE06 adds to the blank is taken from a blank with eight. No cell was tested for whether bonds still join the silica to the hafnia.", "check_against_measurements": "At this dose the method failed its check. With La, Al and Y, mean shifts from the blank were 0.165 V off, where predicting no shift gives 0.166, though the three came out in the measured order. From the stack with no layer, which wasn't the check's zero, they were 0.05 V off. The measured values were interpolated or scaled from other doses, and the other elements and quantities are unchecked at this one. No measured shift was compared for Mo.", "limits": "There is no silicon channel, gate metal or fixed charge, and the layer was put at the interface by hand. The potentials have no explicit long-range electrostatics. PET-MAD's energies favour large dipoles more than r²SCAN's do, so it probably exaggerates differences between layers. The slab's free faces can set its gap. The melt's height is fixed by an assumed volume for each oxide, which the added thickness mostly repeats.", "note": "This is one small glass. Its step scatters from glass to glass by 0.6 to 1.2 V, depending on the layer, so only the mean of many is a prediction. A state's shares are as the DFT code divides it among the atoms, and another division would give other shares.", "zero_of_the_shifts": "The blank only adds HfO₂ to HfO₂, which should shift nothing, yet its vacuum step lies 0.21 ± 0.05 V from that of the stack with no layer, for an unknown cause. So the zero of these shifts is unsure by about that much, and those from the blank were mostly more negative than the measured ones. This layer's mean shift is negative from the blank and positive from the stack with no layer, so the calculation doesn't show which way it moves a threshold.", "r2SCAN": {"vacuum_step_hafnia_less_silica_eV": -1.501, "slab_gap_eV": 2.889, "highest_filled_state_shares": {"O": 0.96, "Si": 0.0, "Hf": 0.04, "Mo": 0.01}, "lowest_empty_state_shares": {"O": 0.38, "Si": 0.01, "Hf": 0.03, "Mo": 0.57}, "threshold_shift_V": 0.382, "largest_force_left_eV_per_angstrom": 0.177, "dopants": {"Mo": {"effective_coordination_number": 4.17, "oxygen_bond_angstrom": 1.801, "share_of_its_oxygens_on_Si": 0.18, "share_of_its_oxygens_on_Hf": 0.59}}, "Si_O_Si_bridges": 46, "oxygens_on_one_Si": 4, "O_O_bonds": 0}, "HSE06_on_that_structure": {"vacuum_step_hafnia_less_silica_eV": -1.596, "slab_gap_eV": 4.015}, "structure_from_the_learned_potentials": {"cell_angstrom": [10.5, 10.5, 29.0], "elements": "O O O O Si O O Si O O O Si O O Si O O Si O O O O O O O O O O Si O Si O Si O O Si O Si O O O O Si O Si O O Si O O Si Si Si O O Si O O O O O Si Si O Si Si O Si Si Si O O O O O O O O O O O Hf Hf O Hf Hf O O O O O O O O O O O O O Hf O Hf O Hf O O O Hf O O O O Hf O O O O O Hf O Hf O Hf Hf Hf Hf Hf Hf Hf Hf O O O Hf Hf O O Hf O O O Hf O Hf O O O O Mo Mo O Mo O O O O O Mo O O", "tags": "1011110101001111001100110100100110001000100101010101011100000001010010011121111122212121112221212222221212111222111122121121111121221222222211121111111111111111", "positions_angstrom": [[1.198, 1.888, 10.163], [8.316, 8.392, 5.63], [3.863, 4.476, 12.483], [1.016, 0.216, 12.174], [0.903, 1.788, 11.778], [8.552, 4.484, 12.525], [6.318, 6.711, 5.451], [2.689, 3.876, 13.458], [1.421, 1.264, 5.705], [4.833, 1.561, 10.666], [6.534, 1.057, 6.13], [5.37, 5.598, 6.143], [4.218, 9.481, 10.42], [4.235, 5.104, 9.834], [8.959, 7.574, 11.023], [9.882, 2.22, 12.134], [9.181, 1.003, 5.771], [1.27, 0.757, 9.002], [5.11, 6.626, 16.37], [7.317, 2.439, 11.504], [0.269, 9.429, 5.906], [5.67, 9.144, 5.938], [8.021, 7.06, 12.243], [3.235, 7.436, 9.257], [2.613, 5.385, 7.746], [6.224, 5.182, 11.571], [7.86, 4.992, 8.307], [8.038, 2.604, 7.488], [4.632, 5.403, 11.388], [3.978, 0.631, 5.906], [2.709, 4.539, 6.362], [9.357, 6.256, 10.163], [3.528, 8.072, 10.73], [3.137, 3.019, 6.659], [5.168, 0.045, 8.203], [8.206, 8.943, 8.53], [1.113, 9.819, 9.746], [0.126, 0.5, 6.289], [1.202, 4.577, 5.77], [2.591, 0.856, 8.075], [1.891, 2.772, 12.581], [9.595, 8.329, 7.951], [6.825, 8.054, 6.212], [4.372, 7.0, 11.602], [2.78, 1.459, 6.574], [5.914, 1.032, 13.23], [8.992, 4.563, 5.968], [7.395, 5.613, 12.598], [10.44, 6.802, 5.977], [3.018, 3.302, 14.918], [10.389, 5.257, 6.45], [0.98, 9.347, 11.304], [3.793, 6.082, 8.587], [10.197, 8.419, 11.617], [9.253, 3.65, 10.096], [6.189, 1.308, 11.633], [3.939, 5.173, 5.474], [8.042, 10.459, 7.964], [7.034, 8.044, 7.841], [0.086, 0.824, 7.901], [4.993, 6.322, 7.543], [9.786, 8.22, 6.336], [7.77, 4.099, 6.958], [8.177, 8.637, 10.09], [9.235, 4.966, 9.177], [5.158, 0.135, 9.833], [6.305, 4.276, 6.299], [5.329, 0.082, 6.58], [8.739, 3.19, 11.566], [7.97, 1.132, 6.853], [10.423, 5.112, 8.085], [2.22, 8.37, 11.611], [4.476, 7.116, 19.909], [9.849, 3.543, 19.898], [5.733, 7.127, 23.495], [9.882, 7.235, 19.941], [4.616, 2.065, 17.87], [1.772, 3.787, 19.056], [4.919, 0.156, 19.707], [4.446, 0.254, 15.931], [8.496, 1.876, 21.732], [1.776, 8.873, 23.121], [4.362, 0.124, 22.022], [6.905, 6.876, 19.351], [9.609, 3.626, 22.022], [5.498, 5.324, 19.499], [5.774, 5.37, 21.539], [7.598, 4.138, 16.542], [7.448, 9.199, 18.407], [6.962, 3.934, 19.229], [8.175, 7.122, 23.547], [2.923, 0.124, 23.546], [3.247, 5.374, 21.733], [9.92, 8.678, 17.787], [0.482, 7.126, 23.493], [1.765, 9.567, 17.426], [5.733, 3.623, 23.496], [0.525, 8.872, 21.536], [2.924, 3.623, 23.549], [1.775, 5.373, 23.121], [8.174, 0.123, 23.545], [7.028, 8.872, 23.122], [1.984, 5.188, 16.625], [1.776, 1.871, 23.121], [4.298, 8.803, 17.971], [0.524, 5.374, 21.535], [9.916, 0.069, 19.628], [0.764, 8.972, 19.332], [7.301, 0.446, 16.027], [3.246, 1.875, 21.732], [8.498, 8.873, 21.732], [8.495, 5.375, 21.731], [8.548, 7.235, 18.254], [7.583, 1.575, 18.538], [2.134, 7.506, 16.051], [4.589, 3.573, 20.039], [8.174, 3.625, 23.549], [5.774, 1.866, 21.539], [3.356, 6.996, 17.552], [0.523, 1.865, 21.537], [3.291, 3.509, 16.946], [6.585, 0.022, 10.67], [7.026, 1.872, 23.123], [5.753, 8.698, 19.387], [3.459, 0.292, 17.97], [0.635, 5.375, 19.426], [0.876, 1.952, 19.205], [8.615, 3.48, 18.149], [4.361, 3.625, 22.025], [5.856, 2.082, 19.416], [2.924, 7.123, 23.546], [5.774, 8.871, 21.539], [1.781, 7.066, 18.942], [9.612, 0.124, 22.02], [7.026, 5.373, 23.123], [3.246, 8.874, 21.732], [0.483, 3.626, 23.491], [4.361, 7.126, 22.022], [5.734, 0.125, 23.495], [0.482, 0.124, 23.493], [9.969, 10.331, 15.935], [8.797, 0.124, 17.691], [1.834, 9.894, 14.645], [9.612, 7.124, 22.02], [6.054, 8.998, 14.534], [0.064, 7.622, 14.938], [2.072, 0.201, 19.565], [1.758, 5.261, 13.744], [5.921, 0.116, 14.947], [6.401, 5.425, 15.87], [9.944, 1.957, 17.746], [0.985, 5.984, 15.245], [10.089, 5.083, 15.468], [9.581, 5.393, 18.135], [4.022, 5.155, 18.128], [6.722, 5.635, 14.079], [2.171, 1.822, 17.487], [0.855, 9.189, 15.791], [5.153, 4.133, 16.042], [7.626, 6.664, 16.601]]}, "structure_after_r2SCAN": {"cell_angstrom": [10.5, 10.5, 29.0], "elements": "O O O O Si O O Si O O O Si O O Si O O Si O O O O O O O O O O Si O Si O Si O O Si O Si O O O O Si O Si O O Si O O Si Si Si O O Si O O O O O Si Si O Si Si O Si Si Si O O O O O O O O O O O Hf Hf O Hf Hf O O O O O O O O O O O O O Hf O Hf O Hf O O O Hf O O O O Hf O O O O O Hf O Hf O Hf Hf Hf Hf Hf Hf Hf Hf O O O Hf Hf O O Hf O O O Hf O Hf O O O O Mo Mo O Mo O O O O O Mo O O", "tags": "1011110101001111001100110100100110001000100101010101011100000001010010011121111122212121112221212222221212111222111122121121111121221222222211121111111111111111", "positions_angstrom": [[1.166, 1.888, 10.149], [8.316, 8.392, 5.63], [4.162, 4.256, 12.316], [0.971, 0.213, 12.148], [0.926, 1.792, 11.767], [8.598, 4.546, 12.529], [6.318, 6.711, 5.451], [2.918, 3.812, 13.271], [1.421, 1.264, 5.705], [4.867, 1.485, 10.652], [6.534, 1.057, 6.13], [5.37, 5.598, 6.143], [4.508, 9.331, 10.452], [4.297, 5.065, 9.762], [9.03, 7.592, 10.99], [9.939, 2.293, 12.177], [9.181, 1.003, 5.771], [1.27, 0.757, 9.002], [5.809, 6.556, 16.921], [7.359, 2.539, 11.46], [0.269, 9.429, 5.906], [5.67, 9.144, 5.938], [8.122, 7.14, 12.248], [3.247, 7.415, 9.305], [2.613, 5.385, 7.746], [6.391, 5.285, 11.362], [7.86, 4.992, 8.307], [8.038, 2.604, 7.488], [4.776, 5.34, 11.284], [3.978, 0.631, 5.906], [2.709, 4.539, 6.362], [9.353, 6.255, 10.149], [3.632, 8.029, 10.765], [3.137, 3.019, 6.659], [5.168, 0.045, 8.203], [8.206, 8.943, 8.53], [1.204, 9.811, 9.726], [0.126, 0.5, 6.289], [1.202, 4.577, 5.77], [2.591, 0.856, 8.075], [2.017, 2.709, 12.502], [9.595, 8.329, 7.951], [6.825, 8.054, 6.212], [4.374, 6.881, 11.629], [2.78, 1.459, 6.574], [6.117, 0.911, 13.042], [8.992, 4.563, 5.968], [7.46, 5.697, 12.502], [10.44, 6.802, 5.977], [3.251, 3.339, 14.752], [10.389, 5.257, 6.45], [1.069, 9.35, 11.278], [3.793, 6.082, 8.587], [10.328, 8.365, 11.524], [9.31, 3.663, 10.1], [6.309, 1.343, 11.486], [3.939, 5.173, 5.474], [8.042, 10.459, 7.964], [7.034, 8.044, 7.841], [0.086, 0.824, 7.901], [4.993, 6.322, 7.543], [9.786, 8.22, 6.336], [7.77, 4.099, 6.958], [8.215, 8.651, 10.092], [9.235, 4.966, 9.177], [5.252, 0.088, 9.808], [6.305, 4.276, 6.299], [5.329, 0.082, 6.58], [8.8, 3.252, 11.577], [7.97, 1.132, 6.853], [10.423, 5.112, 8.085], [2.369, 8.478, 11.647], [4.819, 7.234, 19.428], [10.176, 3.613, 19.412], [6.106, 7.223, 22.997], [10.257, 7.308, 19.449], [4.894, 2.148, 17.468], [2.065, 3.785, 18.587], [5.301, 0.252, 19.257], [4.816, 0.291, 15.651], [8.869, 1.971, 21.234], [2.149, 8.968, 22.623], [4.735, 0.219, 21.524], [7.346, 7.015, 19.05], [9.983, 3.721, 21.524], [5.816, 5.474, 18.919], [6.147, 5.466, 21.041], [7.997, 4.117, 15.964], [7.821, 9.275, 17.915], [7.28, 4.069, 18.599], [8.548, 7.217, 23.049], [3.296, 0.219, 23.048], [3.62, 5.47, 21.236], [10.264, 8.78, 17.322], [0.856, 7.221, 22.995], [2.171, 9.573, 17.038], [6.106, 3.719, 22.999], [0.898, 8.967, 21.038], [3.297, 3.719, 23.051], [2.148, 5.469, 22.623], [8.548, 0.218, 23.047], [7.401, 8.968, 22.624], [2.068, 5.286, 16.308], [2.149, 1.967, 22.623], [4.675, 8.918, 17.54], [0.897, 5.47, 21.037], [10.261, 0.176, 19.166], [1.103, 9.04, 18.881], [7.721, 0.327, 15.586], [3.62, 1.97, 21.235], [8.871, 8.968, 21.234], [8.868, 5.47, 21.233], [8.882, 7.342, 17.823], [7.935, 1.665, 18.034], [2.638, 7.56, 15.589], [4.989, 3.695, 19.543], [8.547, 3.72, 23.051], [6.147, 1.961, 21.041], [3.699, 7.126, 17.245], [0.896, 1.96, 21.039], [3.48, 3.584, 16.759], [6.765, 0.136, 10.471], [7.399, 1.967, 22.625], [6.158, 8.769, 18.915], [3.817, 0.348, 17.623], [0.996, 5.45, 18.909], [1.169, 1.944, 18.781], [8.993, 3.541, 17.684], [4.734, 3.72, 21.527], [6.219, 2.195, 18.932], [3.297, 7.218, 23.049], [6.148, 8.967, 21.041], [2.123, 7.189, 18.55], [9.985, 0.22, 21.522], [7.4, 5.469, 22.625], [3.62, 8.969, 21.234], [0.856, 3.721, 22.993], [4.735, 7.221, 21.524], [6.107, 0.22, 22.997], [0.856, 0.219, 22.995], [10.489, 10.458, 15.474], [9.172, 0.191, 17.161], [2.446, 10.069, 14.295], [9.985, 7.22, 21.522], [6.22, 8.816, 14.343], [0.6, 7.851, 14.41], [2.406, 0.225, 19.193], [2.076, 5.256, 13.396], [6.23, -0.034, 14.665], [6.793, 5.423, 15.692], [10.285, 2.02, 17.256], [1.336, 6.122, 14.834], [10.308, 5.445, 14.952], [9.918, 5.458, 17.674], [4.028, 5.25, 17.886], [6.637, 5.76, 13.902], [2.454, 1.804, 17.13], [1.375, 9.323, 15.333], [5.387, 4.319, 15.903], [8.098, 6.71, 16.104]]}, "run_times": ["melt and quench of 2 cells with the learned potential PET-MAD, 64 runs (160 atoms): 2,015 to 5,347 s each on 4 vCPUs (AMD EPYC, Intel Xeon).", "r²SCAN relaxation, 128 runs (160 atoms): 120 to 696 s each on 16 vCPUs (AMD EPYC, Intel Xeon).", "HSE06 single point, 4 runs (160 atoms): 704 to 788 s each on 16 vCPUs (AMD EPYC, Intel Xeon)."]}